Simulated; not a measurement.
{"step": "cyclo[C(CHCH3)CHCHCHCH]* → cyclo[C(CHCH2)CHCHCHCH]* + H*", "face": "NiSi(010)", "about": "Part of a network of reactions for the thermal atomic layer deposition of NiSi on itself. The slab was cut from the crystal at rev-vdW-DF2's lattice (a = 5.156, b = 3.364, c = 5.600 Å), and is 6.7 Å thick, with its lowest 40% of atoms held and Ni and Si outermost. In rev-vdW-DF2 its surface energy is 16% above that of the lowest face that was tried, (111), at chemical potentials midway between those of the film's equilibria with its two neighbouring solids. In rev-vdW-DF2's tests of this slab with Cl, CO and an adatom, a finer k-mesh than the energies' moved an energy of adsorption by up to 0.01 eV (0.9%), a wider cell (where the site was the same) by 0.05 eV (3.9%), and more held layers by 0.03 eV (2.3%), where the percentages are of those energies' mean size. Large adsorbates in the wide cell also shift the top atoms sideways, by up to 0.5 Å, which those tests don't cover. ", "method": "Plane-wave PAW DFT in our DFT code. rev-vdW-DF2 made the structures and vibrations, from starts that learned potentials proposed, and r²SCAN+rVV10, optB88-vdW and RPBE are single points on those structures. optB88-vdW is close kin to rev-vdW-DF2, so their agreement shows little, and RPBE has no dispersion, so it binds large fragments too weakly. A star marks what is adsorbed. Each fragment is alone in its cell on a clean face, where a film that grows is crowded and rough. Energies are electronic, with no zero-point energy unless they say so. The slab is Ni40Si40, with its lowest 32 atoms held, in a cell of 1.16 nm² by 22.5 Å, with a dipole correction. Its k-mesh is 2×2 shifted for structures and 3×3 shifted for energies, which are extrapolated from a Gaussian smearing of 0.2 eV. Each energy had a search for lower electronic states. rev-vdW-DF2's also tested for a magnet, and the other methods have spin only where it found one. Wavenumbers are with the slab held still, so by the reduced mass the stretch of a bond to one of its atoms is too low, by up to about half where that atom is much the lighter. Reactants and products are each at their lowest found, and apart, from runs that aren't among those timed here. Free molecules and solids were relaxed in rev-vdW-DF2 too, in cells and meshes of their own, and each method has one cutoff for them and the slab. Atoms count as bonded within 1.22 times the sum of their covalent radii plus 0.1 Å, and hollows of different stacking aren't told apart.", "search": "The learned potential PET-MAD began 18 scans and 40 guesses with the bonds half made, and refined the lowest, which it also tried at 24 other places. Another learned potential climbed from 32 copies of the lowest tops. DFT tried 2 of the lowest paths, and a lower one may exist. Moves between sites and conformers are taken to be faster than the step. One calculator jumped between all these structures, which is the likely cause of any warning on its trajectory's energy.", "known_errors": ["Against 15 barriers of small molecules on Ru, Rh, Ir and NiAl, derived from measurements (three are those of functionals that match molecular beams, one of them RPBE), the mean absolute error was 0.41 eV (46% of the mean size) in rev-vdW-DF2, 0.50 (55%) in r²SCAN+rVV10, 0.35 (39%) in optB88-vdW and 0.16 (18%) in RPBE. On average rev-vdW-DF2 put the 7 from the gas 0.56 eV (77%) too low, the 5 splittings on the surface 0.29 eV (31%) too low and the 3 recombinations 0.28 eV (22%) too high. In rev-vdW-DF2, 29 differences between them of over 0.2 eV (0.87 on average) were 58% off, and 86% had the right sign. So rev-vdW-DF2 missed our pass mark (0.2 eV and 25%, with differences under 50% off and 85% right in sign). RPBE met it. Trends between faces are barely tested. No measured case had a halogen, a precursor or a large ligand, or was on Mo or a silicide.", "A random 162 steps were searched again on PET-MAD alone, about three times as hard and from another seed. In rev-vdW-DF2 its top was over 0.1 eV lower (about 14% of a typical barrier) in 24, and that much higher in 11. Only 10 of the lower ones were converged saddles that lead to the products, and those were at most 0.5 eV lower.", "As a test of the program alone, VASP made r²SCAN+rVV10 single points on the same structures for 1099 steps of smaller fragments without spin. Its barriers differed from our DFT code's by a mean 0.004 eV (0.6% of their mean size), and by at most 0.03."], "outcome": "The top is a saddle that was converged on DFT's forces, with a negative curvature along its mode. DFT relaxations from its two sides gave the structures before and after it. Those could stop at 0.05 eV/Å, so either may be a shelf and no true minimum.", "top_above_the_reactants_eV": {"rev-vdW-DF2": 1.36, "r²SCAN+rVV10": 1.39, "optB88-vdW": 1.45, "RPBE": 1.61, "range": "0.25 eV, 17% of their mean size (0.09 eV without RPBE)"}, "top_above_the_free_molecule_eV": {"rev-vdW-DF2": -1.77, "r²SCAN+rVV10": -2.28, "optB88-vdW": -1.56, "RPBE": 0.12, "range": "2.40 eV, 168% of their mean size (0.72 eV without RPBE)", "signs": "differ, but only by RPBE's"}, "reaction_energy_eV": {"rev-vdW-DF2": -0.02, "r²SCAN+rVV10": -0.06, "optB88-vdW": 0.0, "RPBE": 0.13, "range": "0.19 eV, of values near zero (0.06 eV without RPBE)", "signs": "differ, but only by RPBE's"}, "rates": {"about": "By transition-state theory, at kT/h over the highest in free energy of the top and the two sides, with no tunnelling, diffusion or count of equivalent paths. Where two fragments meet, a constant is per site, and is to be multiplied by both coverages. The adsorbate's atoms vibrate harmonically on a rigid slab, with imaginary modes and those under 50 cm⁻¹ raised to that, which understates the entropy of what is loosely bound.", "°C": [200, 300, 400], "forward": {"rev-vdW-DF2_zero_point_change_to_the_top_eV": -0.17, "rev-vdW-DF2_prefactor_over_the_top_at_300_°C_per_s": "3.1e+12", "log10_rate_constant_per_s": {"rev-vdW-DF2": [-0.2, 2.0, 3.6], "r²SCAN+rVV10": [-0.6, 1.8, 3.4], "optB88-vdW": [-1.2, 1.2, 2.9], "RPBE": [-2.9, -0.2, 1.7], "range": [2.7, 2.2, 1.9], "range_without_RPBE": [1.0, 0.8, 0.7]}}, "backward": {"rev-vdW-DF2_zero_point_change_to_the_top_eV": -0.06, "rev-vdW-DF2_prefactor_over_the_top_at_300_°C_per_s": "8.1e+12", "log10_rate_constant_per_s": {"rev-vdW-DF2": [-1.2, 1.3, 3.1], "r²SCAN+rVV10": [-2.0, 0.7, 2.5], "optB88-vdW": [-2.0, 0.6, 2.5], "RPBE": [-2.3, 0.4, 2.3], "range": [1.1, 0.9, 0.8], "range_without_RPBE": [0.8, 0.7, 0.6]}}, "from_the_gas": {"about": "Of an ideal gas that is trapped at every collision, and then either leaves or takes this step, on 15 sites a nm².", "collisions_per_site_and_s_at_10_Pa": [8400.0, 7600.0, 7100.0], "log10_chance_per_collision": {"rev-vdW-DF2": [0.0, 0.0, 0.0], "r²SCAN+rVV10": [0.0, 0.0, 0.0], "optB88-vdW": [0.0, 0.0, 0.0], "RPBE": [-7.3, -7.2, -7.1], "range": [7.3, 7.2, 7.1], "range_without_RPBE": [0.0, 0.0, 0.0]}}}, "in_rev-vdW-DF2": {"apart": {"cyclo[C(CHCH3)CHCHCHCH]*": "C to 1 Si (×3); C to 1 Ni (×2)", "cyclo[C(CHCH2)CHCHCHCH]*": "C to 1 Si (×3); C to 1 Ni (×3)", "H*": "H to 1 Si"}, "along_the_path": {"before": {"eV_against_the_top_on_the_structures_mesh": -1.34, "parting_C1–H3_Å": 1.11, "bonded": "C to 1 Si (×3); C to 1 Ni (×2)"}, "top": {"eV_against_the_top_on_the_structures_mesh": 0.0, "parting_C1–H3_Å": 1.78, "bonded": "C to 1 Ni (×3); H to 1 Ni; C to 1 Si (×3)"}, "after": {"eV_against_the_top_on_the_structures_mesh": -0.55, "parting_C1–H3_Å": 2.73, "bonded": "C to 1 Ni (×3); H to 2 Ni; C to 1 Si (×3)"}}, "at_the_top": {"bonds_to_the_slab_Å": {"C1–Ni(s)": [2.15], "H3–Ni(s)": [1.47], "C5–Si(s)": [2.03], "C8–Ni(s)": [2.23], "C10–Ni(s)": [2.13], "C12–Si(s)": [1.95], "C14–Si(s)": [1.97]}, "own_bonds_Å": {"C1–C5": 1.53, "C5–C7": 1.46, "C7–C8": 1.42, "C8–C10": 1.42, "C10–C12": 1.51, "C7–C14": 1.47, "C12–C14": 1.53}, "bader_charge_e": -1.7, "bader_charges_e": {"C1": -0.15, "C5": -0.47, "C7": -0.03, "C8": -0.1, "C10": -0.12, "C12": -0.55, "C14": -0.54}, "work_function_eV": {"clean": 5.01, "with_it": 4.09}, "d_band_centre_of_the_bonded_atoms_when_clean_eV": -1.77, "largest_move_of_a_slab_atom_Å": 0.32, "wavenumbers_cm-1": "812i 156 178 208 249 269 303 329 373 402 444 527 614 632 668 713 746 777 840 861 869 890 940 950 965 978 1043 1049 1124 1137 1165 1195 1268 1282 1344 1389 1409 1982 2898 2926 2956 2993 3001 3100 3113", "structure_Å": "C1 0.00 0.00 1.90; H2 -0.36 -0.33 2.88; H3 -1.34 -1.10 1.50; H4 -0.21 1.07 1.83; C5 1.50 -0.28 1.80; H6 2.07 0.36 2.51; C7 1.92 -1.67 1.92; C8 3.23 -2.17 2.12; H9 4.07 -1.57 2.46; C10 3.21 -3.60 2.07; H11 3.97 -4.24 2.52; C12 1.81 -4.07 1.76; H13 1.40 -4.84 2.44; C14 0.99 -2.78 1.68; H15 0.11 -2.77 2.33; Ni(s) -1.16 -0.52 0.16; Si(s) 2.34 0.32 0.05; Ni(s) 3.94 -2.97 0.16; Si(s) 2.32 -4.69 -0.01; Si(s) 0.20 -2.32 -0.06"}}, "notes": ["No barrier was sought between the gas and its adsorbed state."], "run_times": ["a search for a fragment's poses with the learned potential PET-MAD (95 atoms): 961 s on 16 vCPUs (Intel Xeon).", "a search for a step's saddles with the learned potential PET-MAD (95 atoms): 1,760 s on 16 vCPUs (AMD EPYC).", "rev-vdW-DF2 search for a saddle and its ends in our DFT code, with the learned potential PET-MAD choosing the steps (95 atoms): 504 s on 16 vCPUs (AMD EPYC).", "rev-vdW-DF2 relaxation of a slab in our DFT code (80 atoms): 40 s on 16 vCPUs (Intel Xeon).", "rev-vdW-DF2 single point on a slab in our DFT code, with a search for lower electronic states, 3 runs (80 to 95 atoms): 25 to 293 s each on 16 vCPUs (AMD EPYC, Intel Xeon).", "r²SCAN+rVV10 single point on a slab in our DFT code, with a search for lower electronic states, 2 runs (80 to 95 atoms): 142 to 243 s each on 16 vCPUs (AMD EPYC, Intel Xeon).", "optB88-vdW single point on a slab in our DFT code, with a search for lower electronic states, 2 runs (80 to 95 atoms): 48 to 115 s each on 16 vCPUs (Intel Xeon).", "RPBE single point on a slab in our DFT code, with a search for lower electronic states, 2 runs (80 to 95 atoms): 28 to 45 s each on 16 vCPUs (AMD EPYC).", "searches for saddles and their ends with a learned potential, and not DFT (95 atoms): 23 s on one shared H100.", "rev-vdW-DF2 force constants of an adsorbate by finite differences in our DFT code, 3 runs (95 atoms): 376 to 526 s each on 16 vCPUs (AMD EPYC, Intel Xeon)."]}